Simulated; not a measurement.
{"formula": "ZnV2O4", "space_group": "P1", "property": "band gap", "method": {"name": "HSE06, without phonons or spin–orbit coupling", "program": "dft", "known_error": "In our tests on seven magnetic oxides of Ti or V, HSE06's gap was 0.9 to 2.2 eV wider than the measured one."}, "notes": ["The least direct gap is taken within one spin.", "HSE06 can hold up moments and open a false gap in a compound that is really a metal, as many with one d electron or a mixed valence are.", "Coordinates of k are in the reciprocal axes of the conventional cell.", "The remaining notes are on the crystal's structure and ground state.", "r²SCAN+U can choose the wrong magnetic order, or give one to a crystal that really has none.", "With a U, an order of the d orbitals can distort a crystal far more than it really does."], "caution": "The crystal's structure or ground state is in some doubt; see the notes after the results.", "structure": {"cell": {"a": 5.942, "b": 5.944, "c": 14.647, "alpha": 89.84, "beta": 89.7, "gamma": 60.16}, "sites": [["Zn", "1a", 0, 0, 0], ["Zn", "1a", 0.0006, 0.0002, 0.2462], ["Zn", "1a", 0.0125, 0.9934, 0.6232], ["Zn", "1a", 0.3433, 0.3286, 0.5808], ["Zn", "1a", 0.6695, 0.6646, 0.2886], ["Zn", "1a", 0.6709, 0.6652, 0.9171], ["V", "1a", 0.175, 0.6614, 0.7917], ["V", "1a", 0.1756, 0.1628, 0.7919], ["V", "1a", 0.3334, 0.3351, 0.9581], ["V", "1a", 0.338, 0.8296, 0.458], ["V", "1a", 0.3387, 0.3289, 0.3338], ["V", "1a", 0.4988, 0.5001, 0.1235], ["V", "1a", 0.4996, 0.9963, 0.1242], ["V", "1a", 0.6715, 0.1642, 0.7918], ["V", "1a", 0.6764, 0.6598, 0.6666], ["V", "1a", 0.8428, 0.3243, 0.4576], ["V", "1a", 0.8432, 0.8306, 0.4572], ["V", "1a", 0.9964, 0.4994, 0.1247], ["O", "1a", 0.0018, 0.0053, 0.8641], ["O", "1a", 0.0041, 0.9918, 0.3815], ["O", "1a", 0.0318, 0.4917, 0.8716], ["O", "1a", 0.166, 0.153, 0.5314], ["O", "1a", 0.1704, 0.6835, 0.5354], ["O", "1a", 0.1722, 0.6378, 0.0416], ["O", "1a", 0.1784, 0.179, 0.0465], ["O", "1a", 0.331, 0.828, 0.7133], ["O", "1a", 0.3364, 0.3365, 0.2029], ["O", "1a", 0.3446, 0.3207, 0.7171], ["O", "1a", 0.3572, 0.819, 0.199], ["O", "1a", 0.4836, 0.0272, 0.873], ["O", "1a", 0.4964, 0.4827, 0.8676], ["O", "1a", 0.5101, 0.979, 0.378], ["O", "1a", 0.5152, 0.5004, 0.3818], ["O", "1a", 0.6351, 0.1802, 0.0434], ["O", "1a", 0.6611, 0.6602, 0.049], ["O", "1a", 0.6791, 0.6636, 0.5356], ["O", "1a", 0.7002, 0.1473, 0.5336], ["O", "1a", 0.8234, 0.8252, 0.1967], ["O", "1a", 0.8264, 0.3548, 0.2012], ["O", "1a", 0.8474, 0.8354, 0.7157], ["O", "1a", 0.8572, 0.3102, 0.7119], ["O", "1a", 0.9891, 0.5059, 0.3805]], "relaxed_in": "r²SCAN+U (U = 1 eV on V)", "starting_structure": "a calculated one from the Materials Project"}, "values": {"band_gap_eV": 2.46, "gap_type": "between opposite spins", "valence_top_at": "zone-boundary point k = (0.5, 0, 0)", "conduction_bottom_at": "Γ", "least_direct_gap_eV": 2.63, "least_direct_gap_at": "zone-boundary point k = (0.5, 0.5, 0)", "sizes_of_the_largest_moments_within_atomic_spheres_μB": {"V": 1.53}}, "measured": ["Measured on ZnV2O4 (phase not stated): ordered moment 0.8 μB (for V, 4.2 K).", "Measured on ZnV2O4 (spinel): ordered moment 0.6 μB (for V, approximate, below Néel temperature).", "Measured on ZnV2O4 (Fd-3m): ordered moment 0.65 μB (for V, in the slightly tetragonal phase below 51 K, at 1.8 K, by neutron diffraction, on a powder)."], "ground_state": {"method": "r²SCAN+U", "program": "dft", "energy_above_hull_meV_per_atom": 49, "band_gap_eV": 1.01, "magnetic_order": "ferrimagnetic", "kind_of_order_is_decided_in_this_method": false}, "notes_on_the_results": {"notes": ["The valence top is in the majority spin, and the conduction bottom in the other.", "The remaining notes are on the crystal's structure and ground state.", "The crystal's relaxation began in space group P3m1 with 42 atoms in the primitive cell, and didn't keep that symmetry.", "The crystal lies 49 meV per atom above another structure of this formula, one from the Materials Project in space group I4_1/a.", "The magnetic order is undecided, since the lowest states are too close to rank with confidence."]}, "run_times": {"this_property": ["HSE06 single point with band energies (42 atoms, 24 k-points, bands at 4 k-points, spin-polarised): 4.7 min on 32 vCPUs (AMD EPYC)."]}}